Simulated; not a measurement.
{"formula": "PdCl2", "space_group": "Pnnm", "property": "refractive index and optical absorption", "method": {"name": "r²SCAN+rVV10 by independent particles, moved to HSE06's gap, without excitons, local fields, phonons or spin–orbit coupling", "program": "dft", "known_error": "In our tests on 54 crystals with direct gaps over 1.2 eV, it missed the refractive index measured below the gap by 3% on average, while Abbe numbers were about a quarter too high, and absorption near the edge was often only half the measured."}, "notes": ["Local fields would lower the index and the absorption most for light polarised perpendicular to its chains.", "The onsets share the error of HSE06's gap. We have no test on such crystals, and in our tests on nine compounds of Pd, Pt or Ir without moments, none an oxide, fluoride or chloride, HSE06 missed the measured gap by 0.3 eV on average, either way.", "Coordinates of k are in the reciprocal axes of the conventional cell.", "The remaining notes are on the crystal's structure and ground state.", "A real form can lie above another if it is made at high pressure or temperature. DFT can also misrank two forms, as r²SCAN puts rutile above anatase, and hcp Co above bcc."], "caution": "Some of these results are doubtful; see the notes after them.", "structure": {"cell": {"a": 3.676, "b": 10.851, "c": 3.374}, "sites": [["Pd", "2a", 0, 0, 0], ["Cl", "4g", 0.3323, 0.3654, 0]], "relaxed_in": "r²SCAN+rVV10", "starting_structure": "a calculated one from the Materials Project"}, "values": {"refractive_index_at_long_wavelengths": 2.2, "electronic_permittivity": 4.84, "refractive_index_at_589_nm": 2.35, "refractive_index_at_589_nm_by_polarisation": {"along a": 1.97, "along b": 2.44, "along c": 2.58}, "birefringence_at_long_wavelengths": 0.53, "birefringence_at_589_nm": 0.611, "abbe_number": null, "onset_of_direct_absorption_at_1_per_μm_eV": 2.84, "onset_above_band_gap_eV": 0.51, "onset_of_direct_absorption_at_10_per_μm_eV": 3.02, "direct_absorption_at_589_nm_per_μm": 0, "efficiency_of_an_ideal_solar_cell_0.5_μm_thick_by_direct_absorption_percent": 5.1}, "measured": ["Measured: refractive index 2.17 (PdCl2 type, at 589 nm, middle principal value).", "Measured: refractive index 2.145 (PdCl2 type, at 589 nm, least principal value)."], "ground_state": {"method": "r²SCAN+rVV10", "program": "dft", "energy_above_hull_meV_per_atom": 36, "magnetic_order": "none"}, "notes_on_the_results": {"notes": ["Every transition is moved up by 1.39 eV, which makes the least direct gap 2.84 eV, as in HSE06. The band gap in HSE06 is 2.33 eV, and without phonons nothing is absorbed between the two.", "The transition across r²SCAN+rVV10's least direct gap, at a point near k = (0.43, 0.06, 0.26), is weak: its Kane energy 2|p|²/m is 0.03 eV, as a mean over polarisations (0.08 along a, 0.00 along b and 0.00 along c). The first transition at that point whose mean Kane energy is 1 eV or more lies 2.43 eV higher.", "The polarisations' onsets lie close together: their spread, from where one reaches 1 per μm to where all do, is 0.07 eV.", "Up to 10 eV, the mean ε₂, smoothed by 0.1 eV, has 5 peaks, of which the lowest in energy and the most prominent are 3.7 at 3.3 eV, 9.0 at 5.2 eV, 5.0 at 6.9 eV and 4.5 at 8.0 eV.", "The mean index rises by 0.1650 from 656 to 486 nm, for an Abbe number of 8.2, which doesn't count, since with phonons the crystal would absorb some of that light across its indirect gap.", "Sunlight (AM1.5G) offers 8.5 mA/cm² above the band gap of 2.33 eV, of which a film 500 nm thick on a mirror, with no reflection at its front, absorbs 2.8 by direct transitions. With only the radiative loss of a perfect absorber with that gap, a film's efficiency would be 5.1%. With so indirect a gap a real film also absorbs with a phonon's help, as silicon does, and could be far more efficient.", "The remaining notes are on the crystal's structure and ground state.", "The crystal's relaxation began in space group P2/m with 6 atoms in the primitive cell, and ended within 0.03 Å of the higher symmetry of space group Pnnm.", "The crystal lies 36 meV per atom above another structure of this formula, one from the Materials Project in space group P2_1/c.", "In our tests on compounds of Rh, Ir, Pd, Pt or Au with oxygen or a halogen, so narrow a gap in r²SCAN+rVV10 was typically 45 to 65% narrower than HSE06's, which may itself be too wide."]}, "run_times": {"this_property": ["HSE06 single point with band energies (6 atoms, 120 k-points, bands at 9 k-points): 19 s on 16 vCPUs (Intel Xeon).", "r²SCAN+rVV10 single point with independent-particle optics (6 atoms, 120 k-points, 68 bands, k·p interpolation between the k-points): 35 s on 4 vCPUs (AMD EPYC).", "r²SCAN+rVV10 single point with independent-particle optics (6 atoms, 120 k-points, 1 k-point for the optics, 20 empty bands): 12 s on 4 vCPUs (AMD EPYC).", "Together these used 8.2 vCPU-minutes."]}}